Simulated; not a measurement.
{"formula": "K2Na2Eu4Ta2O13", "space_group": "C2/c", "property": "band gap", "method": {"name": "HSE06, without phonons or spin–orbit coupling", "program": "dft", "known_error": "We have no test on trivalent europium, whose empty 4f level may set the gap, and in our tests on three chalcogenides of divalent europium, whose gaps start from 4f levels, HSE06 was 1 to 1.5 eV narrower than the measured gap."}, "notes": ["Spin–orbit coupling, which is left out, splits a partly filled f shell, and may change this gap markedly.", "Coordinates of k are in the reciprocal axes of the conventional cell.", "The remaining notes are on the crystal's structure and ground state.", "r²SCAN puts Eu's filled 4f levels too high, which narrows the gap of a compound of divalent Eu or closes it, and its volume can be 5% too small. It also binds trivalent Eu too weakly, by about 0.6 eV for each Eu atom beyond its usual error, in our test against measurement.", "r²SCAN can choose the wrong magnetic order, or give one to a crystal that really has none."], "caution": "The crystal's structure or ground state is in some doubt; see the notes after the results.", "structure": {"cell": {"a": 24.121, "b": 5.66, "c": 11.206, "beta": 116.6}, "sites": [["K", "8f", 0.2496, 0.0487, 0.1329], ["Na", "8f", 0.1586, 0.4652, 0.5236], ["Eu", "8f", 0.0627, 0.4663, 0.6743], ["Eu", "8f", 0.0627, 0.0416, 0.9485], ["Ta", "8f", 0.151, 0.0316, 0.2818], ["O", "4e", 0, 0.7417, 0.25], ["O", "8f", 0.001, 0.2508, 0.4786], ["O", "8f", 0.1021, 0.2298, 0.342], ["O", "8f", 0.1307, 0.1912, 0.6376], ["O", "8f", 0.1321, 0.2736, 0.1418], ["O", "8f", 0.1339, 0.2277, 0.8754], ["O", "8f", 0.2357, 0.0591, 0.3763]], "relaxed_in": "r²SCAN", "starting_structure": "a measured one from the Crystallography Open Database"}, "values": {"band_gap_eV": 3.24, "gap_type": "direct", "valence_top_at": "Γ", "conduction_bottom_at": "Γ", "least_direct_gap_eV": 3.24, "band_gap_with_spin_orbit_eV": null}, "ground_state": {"method": "r²SCAN", "program": "dft", "energy_above_hull_meV_per_atom": 0, "band_gap_eV": 0.42, "band_gap_with_spin_orbit_eV": 0.39, "magnetic_order": "ferromagnetic", "kind_of_order_is_decided_in_this_method": false}, "notes_on_the_results": {"notes": ["Both edges belong to the majority spin.", "The valence bands are as high at the zone-boundary point k = (1, 0, 0), to within 0.01 eV.", "The conduction bands are as low at a point near k = (0, 0.25, 0), to within 0.01 eV.", "HSE06 with spin–orbit coupling isn't set up here for magnets. The change that the coupling makes in r²SCAN would leave a gap of 3.21 eV, but what it does to this partly filled shell there needn't hold in HSE06.", "The remaining notes are on the crystal's structure and ground state.", "Its Eu has a moment of about 6 μB, which marks it as trivalent, or nearly so. The real trivalent ion has no moment in its ground state, since its orbital moment, which is left out here, cancels its spin. r²SCAN also puts its one empty majority-spin 4f level at or just above the Fermi level, which closes any real gap or makes it far too narrow.", "The magnetic order is undecided, since the lowest states are too close to rank with confidence."]}, "run_times": {"this_property": ["HSE06 single point with band energies (46 atoms, 15 k-points, bands at 8 k-points, spin-polarised): 2.1 min on 32 vCPUs (AMD EPYC)."]}}